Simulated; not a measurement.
{"formula": "LiTaF6", "space_group": "R-3", "property": "Bader charges", "method": {"name": "r²SCAN, with Bader's analysis of the density", "program": "our DFT code", "known_error": "In our tests on over 100 crystals, our DFT code's and VASP's mean charges of an element differed by 0.01 e in the median, and by about 0.3 e at most, in perchlorates, where our DFT code's match a calculation with all the electrons."}, "notes": ["A Bader charge is not an oxidation state: in a salt it's usually smaller, and in an alloy it also counts how the atoms share the space.", "Our own script averages the atoms' charges, and gives any maximum of the density on a bond between two like atoms of a non-metal or metalloid to those atoms.", "The values leave out spin–orbit coupling.", "The remaining notes are on the crystal's structure and ground state.", "The gap of a halide in r²SCAN is typically 25 to 35% too narrow, by our tests.", "With spin–orbit coupling a gap in r²SCAN is usually too narrow, so it needn't be nearer the real one than the gap without."], "values": {"mean_charges_e": {"Li": 0.93, "Ta": 3.31, "F": -0.71}, "mean_basin_volumes_Å3": {"Li": 2.9, "Ta": 8.6, "F": 15.5}}, "structure": {"cell": {"a": 5.205, "c": 13.618}, "sites": [["Li", "3a", 0, 0, 0], ["Ta", "3b", 0, 0, 0.5], ["F", "18f", 0.0088, 0.4023, 0.2475]], "relaxed_in": "r²SCAN", "starting_structure": "a calculated one from the Materials Project"}, "ground_state": {"method": "r²SCAN", "program": "our DFT code", "energy_above_hull_meV_per_atom": 0, "magnetic_order": "none"}, "run_times": {"this_property": ["Our DFT code, r²SCAN single point with Bader charges (8 atoms, 7×7×7 k-mesh): 7 s on 4 vCPUs (AMD EPYC)."]}}